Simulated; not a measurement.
{"formula": "K2LiGeCl5", "space_group": "Cmc2_1", "property": "relaxed structure and formation energy", "method": {"name": "r²SCAN+rVV10", "program": "dft"}, "notes": ["A learned potential took the relaxation's first steps, and DFT finished it. No distortion of lower symmetry was looked for, except any that an order of spins or orbitals brings, so the crystal may be unstable against one.", "The hull is built from a list of measured and predicted phases of these elements, in the same method. Most of those were relaxed by a learned potential and then loosely by DFT, which in a few left the potential's cell as it was.", "A label such as K1 counts that element's sites, in the structure's order.", "The formation energy is relative to bcc K, bcc Li, diamond Ge and Cl₂ molecules.", "Our list of phases has no other structure of this formula, so none was compared.", "The gap of a halide in r²SCAN+rVV10 is typically 25 to 35% too narrow, by our tests."], "structure": {"cell": {"a": 4.21, "b": 17.401, "c": 12.825}, "sites": [["K", "4a", 0, 0.1008, 0], ["K", "4a", 0, 0.15, 0.3554], ["Li", "4a", 0, 0.2286, 0.6061], ["Ge", "4a", 0, 0.4554, 0.2236], ["Cl", "4a", 0, 0.0824, 0.6143], ["Cl", "4a", 0, 0.2748, 0.0074], ["Cl", "4a", 0, 0.3355, 0.3028], ["Cl", "4a", 0, 0.3553, 0.6725], ["Cl", "4a", 0, 0.4859, 0.9045]], "relaxed_in": "r²SCAN+rVV10", "before_relaxation": {"source": "a calculated one from the Alexandria database", "space_group": "Cmc2_1", "cell": {"a": 4.309, "b": 17.733, "c": 13.493}, "sites": [["K", "4a", 0, 0.0996, 0], ["K", "4a", 0, 0.1522, 0.345], ["Li", "4a", 0, 0.2297, 0.5933], ["Ge", "4a", 0, 0.4515, 0.2265], ["Cl", "4a", 0, 0.0848, 0.6226], ["Cl", "4a", 0, 0.2751, 0.0022], ["Cl", "4a", 0, 0.3357, 0.3076], ["Cl", "4a", 0, 0.3537, 0.665], ["Cl", "4a", 0, 0.485, 0.896]]}}, "values": {"formation_energy_eV_per_atom": -1.762, "energy_above_hull_meV_per_atom": 77, "cohesive_energy_eV_per_atom": 3.33, "band_gap_eV": 3.17, "gap_is_direct": true, "least_direct_gap_eV": 3.17, "density_g_per_cm3": 2.37, "volume_Å3_per_atom": 26.1, "magnetic_order": "none", "dimensions_of_bonding": 3, "is_polar": true, "nearest_neighbours_Å": {"Ge–Cl": 2.32, "Li–Cl": 2.36, "K–Cl": 3.03}, "neighbours": {"K1": "8 Cl at 3.03 to 3.51 Å", "K2": "8 Cl at 3.15 to 3.52 Å and 1 Li at 3.49 Å", "Li": "4 Cl (1 at 2.36, 2 at 2.46 and 1 at 2.55 Å) [LiCl₄, with angles of 90, 102, 118 and 156°]", "Ge": "4 Cl (1 at 2.32, 1 at 2.53 and 2 at 2.61 Å) [GeCl₄, with angles of 88, 90, 107 and 126°]", "Cl1": "1 Li at 2.55 Å, 2 Ge at 2.61 Å and 2 K at 3.51 and 3.52 Å", "Cl2": "2 Li at 2.46 Å (118° apart) and 3 K (1 at 3.03 and 2 at 3.15 Å)", "Cl3": "1 Ge at 2.32 Å and 3 K (1 at 3.30 and 2 at 3.47 Å)", "Cl4": "1 Li at 2.36 Å and 4 K at 3.15 Å", "Cl5": "1 Ge at 2.53 Å and 4 K (2 at 3.15 and 2 at 3.23 Å)"}, "lowest_mixture_of_other_formulas": [{"formula": "KGeCl3", "space_group": "P2_1/m", "share_of_atoms": 0.556, "formation_energy_eV_per_atom": -1.544, "structure_is_by_analogy": true}, {"formula": "KCl", "space_group": "Fm-3m", "share_of_atoms": 0.222, "formation_energy_eV_per_atom": -2.288, "structure_is_from": "the Materials Project"}, {"formula": "LiCl", "space_group": "Fm-3m", "share_of_atoms": 0.222, "formation_energy_eV_per_atom": -2.126, "structure_is_from": "the Materials Project"}], "energy_above_that_mixture_meV_per_atom": 77}, "notes_on_the_results": {"notes": ["Through its 4 Cl, Li shares corners with 2 Li (Li–Cl–Li 118°) and 2 Ge. Through its 4 Cl, Ge shares corners with 2 Li and 2 Ge (Ge–Cl–Ge 107°). That count leaves out K.", "No moments survive from a start with parallel spins.", "The band gap is direct, at the zone-boundary point k = (0.5, 0.5, 0). Here k is in the reciprocal axes of the conventional cell."], "on_the_method": {"known_error": "On compounds with a large volume per atom in our tests, it missed measured formation enthalpies by 0.06 eV per atom and volumes by 1.7% on average. Its competing phases and elements may have used any of our builds. Put on one zero, their energies agreed within 0.13 meV per atom in nine of ten, but about one magnetic run in fifty ended in another state."}}, "run_times": {"relaxation_and_ground_state": ["The learned potential PET-MAD, first guess at the structure, which DFT may not use (18 atoms): 10 s on 4 vCPUs (AMD EPYC).", "r²SCAN+rVV10 single point (18 atoms, 24 k-points, spin-polarised): 49 s on 4 vCPUs (Intel Xeon).", "r²SCAN+rVV10 single point (18 atoms, 96 k-points): 17 s on 16 vCPUs (Intel Xeon).", "r²SCAN+rVV10 relaxation (18 atoms, 24 k-points, 9 steps): 16 s on 16 vCPUs (Intel Xeon).", "r²SCAN+rVV10 single point with band energies, 2 runs (18 atoms, 24 k-points): 6 s (bands at 25 k-points) and 16 s (bands at 48 k-points) on 16 vCPUs.", "Together these used 19 vCPU-minutes."]}}